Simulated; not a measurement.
{"formula": "LiSiB6", "space_group": "Cmce", "property": "refractive index and optical absorption", "method": {"name": "r²SCAN by independent particles, moved to HSE06's gap, without excitons, local fields, phonons or spin–orbit coupling", "program": "dft", "known_error": "In our tests on 54 crystals with direct gaps over 1.2 eV, it missed the refractive index measured below the gap by 3% on average, while Abbe numbers were about a quarter too high, and absorption near the edge was often only half the measured."}, "notes": ["The onsets share the error of HSE06's gap. In our tests on 150 semiconductors to which it gave 1 to 4 eV, HSE06 missed the measured gap by 0.3 eV on average, and was up to about 1 eV too narrow in ionic ones.", "Coordinates of k are in the reciprocal axes of the conventional cell.", "The remaining notes are on the crystal's structure and ground state.", "The gap in r²SCAN is typically 20 to 30% too narrow, by our tests."], "caution": "Some of these results are doubtful; see the notes after them.", "values": {"refractive_index_at_long_wavelengths": 2.79, "electronic_permittivity": 7.77, "refractive_index_at_589_nm": 2.95, "refractive_index_at_589_nm_by_polarisation": {"along a": 2.98, "along b": 2.92, "along c": 2.94}, "birefringence_at_long_wavelengths": 0.019, "birefringence_at_589_nm": 0.054, "abbe_number": null, "onset_of_direct_absorption_at_1_per_μm_eV": 2.9, "onset_above_band_gap_eV": 0.53, "onset_of_direct_absorption_at_10_per_μm_eV": 3.82, "direct_absorption_at_589_nm_per_μm": 0, "efficiency_of_an_ideal_solar_cell_0.5_μm_thick_by_direct_absorption_percent": 4.6}, "structure": {"cell": {"a": 6.102, "b": 10.983, "c": 8.411}, "sites": [["Li", "8f", 0, 0.1738, 0.1603], ["Si", "8f", 0, 0.1658, 0.8798], ["B", "8f", 0, 0.1007, 0.6506], ["B", "8f", 0, 0.152, 0.4439], ["B", "16g", 0.1591, 0.0393, 0.3344], ["B", "16g", 0.2344, 0.0793, 0.5315]], "relaxed_in": "r²SCAN", "starting_structure": "a calculated one from the Materials Project"}, "ground_state": {"method": "r²SCAN", "program": "dft", "energy_above_hull_meV_per_atom": 0, "magnetic_order": "none"}, "notes_on_the_results": {"notes": ["Every transition is moved up by 0.48 eV, which makes the least direct gap 2.90 eV, as in HSE06. The band gap in HSE06 is 2.37 eV, and without phonons nothing is absorbed between the two.", "The transition across r²SCAN's least direct gap, at a point near k = (0.13, 1, 0), is allowed: its Kane energy 2|p|²/m is 1.20 eV, as a mean over polarisations (3.6 along a, 0.00 along b and 0.00 along c).", "The polarisations' onsets lie close together: their spread, from where one reaches 1 per μm to where all do, is 0.04 eV.", "Up to 10 eV, the mean ε₂, smoothed, has a peak of 16 at 7.2 eV.", "The mean index rises by 0.1459 from 656 to 486 nm, for an Abbe number of 13.4, which doesn't count, since with phonons the crystal would absorb some of that light across its indirect gap.", "Sunlight (AM1.5G) offers 8.0 mA/cm² above the band gap of 2.37 eV, of which a film 500 nm thick on a mirror, with no reflection at its front, absorbs 2.4 by direct transitions. With only the radiative loss of a perfect absorber with that gap, a film's efficiency would be 4.6%. With so indirect a gap a real film also absorbs with a phonon's help, as silicon does, and could be far more efficient."]}, "run_times": {"this_property": ["HSE06 single point with band energies (32 atoms, 45 k-points, bands at 6 k-points): 25 s on 16 vCPUs (AMD EPYC).", "r²SCAN single point with independent-particle optics, 2 runs (32 atoms, 72 k-points): 15 s (1 k-point for the optics, 41 empty bands) and 5.4 min (73 empty bands) on 4 vCPUs (AMD EPYC).", "Together these used 29 vCPU-minutes."]}}